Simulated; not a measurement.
{"formula": "GeTa2O6", "space_group": "Cc", "property": "Seebeck coefficient against doping and temperature", "of": {"carriers": "electrons"}, "method": {"name": "Boltzmann equation at a constant relaxation time, on HSE06's bands with spin–orbit coupling, as our own script fitted them to its levels and r²SCAN's", "program": "The DFT code and BoltzTraP2 26.3.1", "known_error": "In our only tests with gaps over 1 eV in r²SCAN, on three oxides and TiCoSb, whose gaps reach 2.2 eV, it fell short of all 14 measured coefficients, typically by a third. Our checks add no k-points between the lines that a note describes, so a value can occasionally be off by several times what they show, above all where many bands cross near an edge, as in a supercell."}, "notes": ["Each mass is that of one parabolic band with as many electrons and the same conductivity or Seebeck coefficient.", "The values without an axis are for grains of all orientations side by side. In so low a symmetry the axes are the conductivity's principal ones, which are found anew at each doping and temperature.", "While one sign of carrier conducts, the coefficient depends on how the relaxation time changes with energy, and not on its length. The second set of values has scattering in proportion to the density of states, which in doped crystals missed measurements by more, nearly always falling short, and sometimes had the wrong sign.", "Doping only moves the Fermi level in the static crystal's bands, which is crude at 10²¹ per cm³. Phonon drag and polarons are left out, and whether the crystal can be so doped or so heated isn't calculated.", "The remaining notes are on the crystal's structure and ground state.", "The gap in r²SCAN is typically 20 to 30% too narrow, by our tests."], "caution": "Some of these results are doubtful; see the notes after them.", "values": {"net_doping_per_cm3": [1e+18, 1e+19, 1e+20, 1e+21], "seebeck_coefficient_microvolt_per_K": {"300 K": [-698, -499, -303, -118], "600 K": [-759, -560, -362, -164], "900 K": [-789, -590, -392, -193]}, "seebeck_coefficient_with_scattering_by_density_of_states_microvolt_per_K": {"300 K": [-650, -452, -258, -95], "600 K": [-736, -538, -341, -153], "900 K": [-780, -582, -384, -191]}, "seebeck_coefficient_by_axis_microvolt_per_K": {"best conducting": {"300 K": [-710, -512, -315, -121], "600 K": [-764, -566, -367, -168], "900 K": [-793, -594, -396, -197]}, "second": {"300 K": [-692, -494, -299, -122], "600 K": [-761, -563, -365, -169], "900 K": [-791, -593, -395, -196]}, "third": {"300 K": [-670, -472, -276, -96], "600 K": [-729, -530, -332, -132], "900 K": [-759, -561, -362, -163]}}, "conductivity_over_relaxation_time_1e18_per_ohm_m_s": {"300 K": [0.012, 0.12, 1.2, 11], "600 K": [0.0096, 0.096, 0.95, 8.7], "900 K": [0.008, 0.08, 0.79, 7.3]}, "conductivity_over_relaxation_time_by_axis_1e18_per_ohm_m_s": {"best conducting": {"300 K": [0.017, 0.17, 1.7, 16], "600 K": [0.015, 0.15, 1.4, 13], "900 K": [0.012, 0.12, 1.2, 11]}, "second": {"300 K": [0.013, 0.13, 1.3, 12], "600 K": [0.011, 0.11, 1.1, 10], "900 K": [0.0092, 0.092, 0.91, 8.5]}, "third": {"300 K": [0.0053, 0.053, 0.51, 3.9], "600 K": [0.0034, 0.034, 0.33, 2.8], "900 K": [0.0025, 0.025, 0.24, 2.1]}}, "fermi_level_above_the_conduction_band_bottom_eV": {"300 K": [-0.15, -0.09, -0.02, 0.06], "600 K": [-0.35, -0.23, -0.11, 0.03], "900 K": [-0.57, -0.39, -0.21, -0.01]}, "conductivity_mass_in_electron_masses": {"300 K": [2.4, 2.4, 2.4, 2.6], "600 K": [2.9, 2.9, 3.0, 3.2], "900 K": [3.5, 3.5, 3.6, 3.8]}, "seebeck_mass_in_electron_masses": {"300 K": [4.9, 4.9, 4.8, 4.4], "600 K": [3.9, 3.9, 3.9, 3.5], "900 K": [3.3, 3.3, 3.3, 3.0]}, "highest_power_factor_over_relaxation_time_1e10_W_per_m_K2_s": {"300 K": 17, "600 K": 24, "900 K": 27}, "doping_at_that_power_factor_per_cm3": {"300 K": 5e+20, "600 K": 8e+20, "900 K": 1e+21}, "seebeck_coefficient_at_that_power_factor_microvolt_per_K": {"300 K": -166, "600 K": -187, "900 K": -193}, "gap_of_these_bands_eV": 3.28}, "structure": {"cell": {"a": 16.9, "b": 4.856, "c": 5.547, "beta": 90.03}, "sites": [["Ge", "4a", 0, 0.1912, 0], ["Ta", "4a", 0.1637, 0.2474, 0.3718], ["Ta", "4a", 0.3268, 0.2544, 0.0341], ["O", "4a", 0.0618, 0.0775, 0.2991], ["O", "4a", 0.1348, 0.4578, 0.6354], ["O", "4a", 0.2103, 0.0627, 0.0495], ["O", "4a", 0.2738, 0.436, 0.3448], ["O", "4a", 0.3502, 0.044, 0.7607], ["O", "4a", 0.4235, 0.4244, 0.0804]], "relaxed_in": "r²SCAN", "starting_structure": "a guess, made by putting other elements into another crystal's structure, and relaxing or resizing it with learned potentials"}, "ground_state": {"method": "r²SCAN", "program": "dft", "energy_above_hull_meV_per_atom": 18, "magnetic_order": "none"}, "notes_on_the_results": {"notes": ["The bands are r²SCAN's, corrected by a fit to HSE06's own levels at 39 k-points. Near the edges the fit misses a point that is left out of it by about 2 meV, on average.", "The bands have a gap of 3.28 eV, against a gap of 2.61 eV in r²SCAN with spin–orbit coupling.", "Within 0.3 eV of their bottom, the conduction bands have minima at a point near k = (0.98, 0.24, −0.12) (2 valleys, with one spin), at Γ (one valley, with one spin, 0.04 eV higher) and at the zone-boundary point k = (1, 0, 0) (one valley, 0.20 eV higher). Here k is in the reciprocal axes of the conventional cell. Valleys with a barrier of under 15 meV between them count as one. Where the coupling parts the spins, a valley that is named for a point may lie beside it. Where two bands cross, the interpolation can make the crossing look like a valley.", "The sums count the calculated bands' states within 1.2 eV of the band edges, with BoltzTraP2's limit on the Fermi function's argument (fd._FD_XMAX) set to 60. For the second set, our script finds the mean squared velocity at each energy in bins of 0.005 meV, on up to eight randomly shifted k-meshes.", "BoltzTraP2 interpolated the bands from 1,247 k-points that symmetry leaves distinct, and misses further points near the edges by about 1 meV. The crystal's lattice planes lie up to 8.5 Å apart, so each k-point near a band edge was put on a line of 16 across the zone, at right angles to those planes. As a check, the sums were repeated with lines of half as many, and with a Fourier series that is smoother from one line to the next, each time with other random shifts. That changes the given tables of Seebeck coefficients and conductivities by 1% or less, with a coefficient's size taken as at least 86 μV/K and at most 500.", "The highest power factor is sought among the dopings of 10¹⁷ to 10²¹ per cm³ that give the coefficient the carriers' own sign, and leave the Fermi level within 0.5 eV of the gap. At 900 K it is still rising at one of those limits."]}, "run_times": {"this_property": ["r²SCAN+SOC single point with band energies, 17 runs (18 atoms, 36 k-points): from 18 s (bands at 10 k-points) to 3.0 min (bands at 93 k-points) on 16 vCPUs, summing to 25 min.", "Gaussian-process model of a hybrid's correction to the bands, 3 runs: 2 s each on 4 vCPUs (AMD EPYC), summing to 6 s.", "HSE06+SOC single point with band energies, 3 runs (18 atoms, 25 k-points, light settings): from 4.4 min (bands at 9 k-points) to 5.5 min (bands at 12 k-points) on 16 vCPUs (AMD EPYC), summing to 15 min.", "BoltzTraP2, band interpolation and Boltzmann transport, 3 runs (18 atoms, 14 bands): from 31 s (627 irreducible k-points) to 43 s (1,247 irreducible k-points) on 4 vCPUs (AMD EPYC), summing to 1.8 min.", "BoltzTraP2, band interpolation and search for valleys (18 atoms, 14 bands, 231 irreducible k-points): 4 s on 4 vCPUs (AMD EPYC).", "Together these used 11 vCPU-hours."]}}